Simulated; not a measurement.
{"formula": "Ba6UO8", "space_group": "Fm-3m", "property": "magnetic ground state among collinear orders", "method": {"name": "r²SCAN+U (U = 1 eV on uranium)", "program": "dft", "known_error": "On oxides and halides of Ce and uranium we have tested it on only two measured magnets, which are too few to give its error."}, "notes": ["The moments are spins alone, and a site's is that within a sphere whose radius is about 0.4 of its atom's shortest bond.", "The values with spin–orbit coupling rest on a further run, with no atom moved and the spins started along c. All the others leave it out. A small change in an actinide's spin doesn't show that the coupling matters little.", "The polarisation is averaged over about 0.1 eV.", "The moments on uranium are the spins alone, without the orbital moment, which opposes the spin and is usually as large or larger. The real moments on uranium, and their order, may be quite different, or they may vanish."], "caution": "Some of these results are doubtful; see the notes after them.", "values": {"magnetic_order": "ferromagnetic", "kind_of_order_is_decided_in_this_method": true, "net_moment_μB_per_formula_unit": 1.97, "magnetisation_T": 0.07, "site_moments_μB": {"U": 1.02}, "spin_polarisation_at_fermi_level_percent": 39, "with_spin_orbit": {"sizes_of_spin_moments_μB": {"U": 0.94}, "net_spin_moment_μB_per_formula_unit": 1.81}, "without_it_on_the_same_k_points": {"sizes_of_spin_moments_μB": {"U": 1.02}, "net_spin_moment_μB_per_formula_unit": 1.87}, "list_of_orders": [{"order": "parallel spins", "energy_meV_per_magnetic_atom": 0}, {"order": "spins opposed in 2/3 of the U–U pairs at 7.74 Å", "energy_meV_per_magnetic_atom": 14.9}, {"order": "spins opposed in 1/4 of the U–U pairs at 7.74 Å", "energy_meV_per_magnetic_atom": 41}, {"order": "spins opposed in half of the U–U pairs at 7.74 Å", "energy_meV_per_magnetic_atom": 84}]}, "structure": {"cell": {"a": 10.952}, "sites": [["Ba", "24d", 0, 0.25, 0.25], ["U", "4a", 0, 0, 0], ["O", "8c", 0.25, 0.25, 0.25], ["O", "24e", 0.1986, 0, 0]], "relaxed_in": "r²SCAN+U (U = 1 eV on uranium)", "starting_structure": "a guess, made by putting other elements into another crystal's structure, and relaxing or resizing it with learned potentials"}, "ground_state": {"method": "r²SCAN+U", "program": "dft", "energy_above_hull_meV_per_atom": 17}, "notes_on_the_results": {"notes": ["By their coarse meshes of k-points, the list's energies can be several meV off.", "This is the lowest state found from nine collinear starts. The list's distances and energies, per U, are from rougher runs with fewer k-points, on the structure relaxed from parallel spins. With the two compared states relaxed and with the full k-points, the best other state lies 15.8 meV per U higher. The list leaves out the state without moments, which lies at +663.", "The electrons with a U may settle in several states, and this is the lowest that a search found in this cell.", "The minority spin has a gap of 3.33 eV, with the Fermi level within 0.05 eV of its upper edge.", "The crystal comes out as a metal with its U, which suits insulators: a U favours moments, and an order of charges or orbitals that would open a gap can be missed."]}}